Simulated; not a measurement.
{"formula": "TaAl3", "space_group": "I4/mmm", "property": "relaxed structure and ground state", "method": {"name": "AM05", "program": "VASP 6.6.1", "in_general": "The crystal is relaxed with density functional theory in VASP, a plane-wave PAW code, using AM05, a GGA functional, with spin. DFT starts from a learned potential's guess (PET-MAD or PET-OMat) where that lies near the starting structure, and from the starting structure too where the guess goes far. A few collinear magnetic orders are tried wherever a moment survives, and the relaxation keeps the starting symmetry unless such an order lowers it. All this is at 0 K, for perfectly ordered crystals, without zero-point energy, spin–orbit coupling, a Hubbard U or long-range dispersion forces. VASP gives the energies, forces and stresses, and our own optimiser moves the atoms and the cell, with the stress corrected for the finite cutoff."}, "values": {"volume_Å3_per_atom": 15.55, "density_g_per_cm3": 6.99, "formation_energy_eV_per_atom": -0.319, "band_gap_eV": 0.0, "magnetic_order": "none"}, "structure": {"cell": {"a": 3.828, "c": 8.492}, "sites": [["Ta", "2a", 0, 0, 0], ["Al", "2b", 0, 0, 0.5], ["Al", "4d", 0, 0.5, 0.25]], "relaxed_in": "AM05", "starting_structure": "a measured one from the Crystallography Open Database", "before_relaxation": {"space_group": "I4/mmm", "cell": {"a": 3.841, "c": 8.54}, "sites": [["Ta", "2a", 0, 0, 0], ["Al", "2b", 0, 0, 0.5], ["Al", "4d", 0, 0.5, 0.25]]}}, "measured": ["Measured at an unlisted temperature: a = 3.841 Å and c = 8.540 Å (Condron et al., Inorganic Chemistry, 2003; COD 4312726). The relaxed volume is 1.2% smaller."], "notes_on_the_results": {"notes": ["Relaxed TaAl₃: space group I4/mmm, 4 atoms in the primitive cell, 15.55 Å³ per atom, 6.99 g/cm³", "Neighbours: Ta has 12 Al (4 at 2.71 and 8 at 2.86 Å) [cuboctahedron]. Al1 has 4 Ta at 2.71 Å and 8 Al at 2.86 Å [cuboctahedron]. Al2 has 8 Al (4 at 2.71 and 4 at 2.86 Å) and 4 Ta at 2.86 Å [cuboctahedron]. The shortest Ta–Ta distance is 3.83 Å.", "Formation energy: −0.319 eV per atom, from bcc Ta (space group Im-3m) and fcc Al (space group Fm-3m).", "Magnetism: no moments survive from a start with parallel spins.", "Band gap (AM05): none, as the valence and conduction bands overlap, by at least 0.53 eV. The density of states at the Fermi level, averaged over about 0.1 eV, is 0.17 per eV per atom."]}, "run_times": {"this_calculation": ["VASP, AM05 single point (4 atoms, 75 k-points, spin-polarised, light settings): 12 s on 16 vCPUs (AMD EPYC).", "The learned potential PET-OMat, finite-difference Hessian to precondition DFT's relaxation, 2 runs (4 atoms): 7 to 10 s each on 4 vCPUs (Intel Xeon).", "VASP, AM05 relaxation, 2 runs (4 atoms, 3 steps): 30 s (400 k-points) and 58 s (2,025 k-points) on 16 vCPUs (AMD EPYC).", "VASP, AM05 single point with band energies (4 atoms, 800 k-points, bands at 772 k-points): 50 s on 16 vCPUs (AMD EPYC).", "Together these used 41 vCPU-minutes."]}}